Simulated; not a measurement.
{"formula": "K4Mg2SnGe", "space_group": "Amm2", "property": "spin–orbit splittings at the band edges", "method": {"name": "r²SCAN with spin–orbit coupling", "program": "dft", "known_error": "In our tests on 11 semiconductors with no atom heavier than tellurium, r²SCAN's split-off energies were typically 5% under the measured ones (in Carrier and Wei, arXiv:cond-mat/0403409), while its gaps are usually too narrow, and its spin splittings have had only one test against measurement (Sakano et al., arXiv:1205.3005)."}, "notes": ["The bands, and so the gap, were made self-consistent with spin–orbit coupling, with no atom moved.", "Coordinates of k are in the reciprocal axes of the conventional cell."], "caution": "The crystal's structure or ground state is in some doubt; see the notes after the results.", "structure": {"cell": {"a": 6.409, "b": 10.838, "c": 8.538}, "sites": [["K", "4d", 0, 0.1682, 0], ["K", "4e", 0.5, 0.1716, 0.2679], ["Mg", "4c", 0.2566, 0, 0.6478], ["Sn", "2a", 0, 0, 0.3847], ["Ge", "2b", 0.5, 0, 0.8912]], "relaxed_in": "r²SCAN", "starting_structure": "a calculated one from the Open Quantum Materials Database"}, "values": {"r²SCAN_gap_without_the_coupling_eV": 0.31, "r²SCAN_gap_with_the_coupling_eV": 0.31, "valence_top_at": "zone-boundary point k = (0, 1, 0)", "conduction_bottom_at": "Γ", "valence_spin_splitting_meV": 0, "valence_spin_splitting_coefficient_α_eV_Å": 0.11, "conduction_spin_splitting_meV": 0, "conduction_spin_splitting_coefficient_α_eV_Å": 0.37}, "ground_state": {"method": "r²SCAN", "program": "dft", "energy_above_hull_meV_per_atom": 23, "magnetic_order": "none"}, "notes_on_the_results": {"notes": ["Without the coupling, neither edge is a threefold level that lies clear of the other bands, so no split-off energy is given.", "Spins at the valence edge: the band's two branches lie within 1 meV of each other. Near the zone-boundary point k = (0, 1, 0) they part by 2αk, with a linear coefficient α of 0.11 eV Å along [0 1 0] and next to nothing across it. The spins keep mostly to one axis, along [1 0 0]. Their component along it makes up 99% of their squared length, with each direction of k weighted by its splitting squared. Rashba's pattern makes up 39% of the spins' squared length, with the same weights.", "Spins at the conduction edge: the band's two branches lie within 1 meV of each other. Near Γ they part by 2αk, with a linear coefficient α of 0.37 eV Å along [1 0 0], 0.24 along [0 1 0], and next to nothing at right angles to both. The spins circle round the point at right angles to k, in Rashba's pattern. Their component along any one axis makes up at most 70% of their squared length, with each direction of k weighted by its splitting squared. Rashba's pattern makes up 96% of the spins' squared length, with the same weights.", "The remaining notes are on the crystal's structure and ground state.", "In r²SCAN, a gap as narrow as this crystal's is often half the real one, or less."]}, "run_times": {"this_property": ["r²SCAN+SOC single point with band energies (8 atoms, 75 k-points, with a search for the band edges over many further k-points): 31 s on 16 vCPUs (Intel Xeon)."]}}